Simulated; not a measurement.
{"formula": "LiI", "space_group": "Fm-3m", "property": "the electronic and static permittivities, Born charges and optical vibrations at Γ", "method": {"name": "the dielectric response, starting from the crystal as relaxed in LDA", "program": "our DFT code", "run_in": "LDA", "as_run": ["Our DFT code calculated the response to a field and the vibrations at Γ by perturbation theory in LDA, for the relaxed crystal."], "by_quantity": ["birefringence: LDA, of the electrons alone, at long wavelengths; in size", "refractive index: LDA, of the electrons alone, at long wavelengths"], "in_general": "Perturbation theory gives the electronic permittivity and, except in most magnets, the Born charges. Where it can't take the ground state's functional, another stands in. Harmonic vibrations give the ions' part. Against measurements, r²SCAN's electronic permittivity was typically 5% off (HSE06's 2%), at worst 31% high or 66% low, and the top frequency 3%. Across 120 crystals, r²SCAN's static permittivity was typically 4% off below 20, and 21% above. Our DFT code gives the electrons' response and force constants. A repeat uses VASP. Our own scripts take slopes where runs give only forces or Berry phases, impose symmetry and sum rules, find the modes, and apply Gonze and Lee's formulas."}, "notes": ["Our DFT code calculated the response to a field and the vibrations at Γ by perturbation theory in LDA, for the relaxed crystal."], "structure": {"cell": {"a": 5.807}, "sites": [["Li", "4a", 0, 0, 0], ["I", "4b", 0.5, 0.5, 0.5]], "relaxed_in": "LDA", "starting_structure": "a measured one from the Crystallography Open Database"}, "values": {"electronic_permittivity": 4.48, "static_permittivity": 13.3, "refractive_index": 2.118, "birefringence": 0, "lowest_optical_vibration_at_Γ_in_cm⁻¹": 169, "highest_vibration_at_Γ_without_the_longitudinal_shift_in_cm⁻¹": 169, "highest_vibration_at_Γ_with_the_longitudinal_shift_in_cm⁻¹": 292}, "notes_on_the_results": {"notes": ["Electronic permittivity ε∞, with the ions held: 4.48. Well below the gap and above the vibrations, the mean gives a refractive index of 2.118.", "Born charges in e, as means over directions: Li +1.29, I −1.29.", "Static permittivity, with the ions free and the cell held: 13.3. The ions' part comes from the vibration at 169 cm⁻¹, whose kinetic energy is 95% Li.", "Optical vibrations at Γ, without the longitudinal shift, in cm⁻¹: 169* (×3). Those marked * are infrared-active. With the field that a long polar wave brings, the highest frequency in any direction is 292 cm⁻¹."]}, "run_times": {"this_calculation": ["Our DFT code, LDA DFPT Γ-point phonons, permittivity and Born charges with their ground state (2 atoms, 6×6×6 k-mesh, 6×6×6 k-mesh for the field's response in a reduced basis): 6 s on 4 vCPUs (Intel Xeon).", "Our DFT code, LDA DFPT Γ-point phonons with their ground state (2 atoms, 9×9×9 k-mesh): 6 s on 4 vCPUs (Intel Xeon).", "Together these used 48 vCPU-seconds."]}}